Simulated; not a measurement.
{"step": "Al(C2H5)3* + ScBr3* → Al(C2H5)3Br* + ScBr2*", "face": "Al₃Sc(111)", "about": "Part of a network of reactions for the thermal atomic layer deposition of Al3Sc on itself. The slab was cut from the crystal at rev-vdW-DF2's lattice (a = 4.094 Å), and is 7.3 Å thick, with its lowest 50% of atoms held and Al and Sc outermost. In rev-vdW-DF2 it had the lowest surface energy of 9 endings of 5 low-index faces that aren't polar, each in its smallest cell, at chemical potentials midway between those of the film's equilibria with its two neighbouring solids. In rev-vdW-DF2's tests of this slab with Cl, CO and an adatom, a finer k-mesh than the energies' moved an energy of adsorption by up to 0.03 eV (2.3%), a wider cell (where the site was the same) by 0.04 eV (2.8%), and more held layers by 0.11 eV (7.6%), where the percentages are of those energies' mean size.", "method": "Plane-wave PAW DFT in our DFT code. rev-vdW-DF2 made the structures and vibrations, from starts that learned potentials proposed, and r²SCAN+rVV10, optB88-vdW and RPBE are single points on those structures. optB88-vdW is close kin to rev-vdW-DF2, so their agreement shows little, and RPBE has no dispersion, so it binds large fragments too weakly. A star marks what is adsorbed. Each fragment is alone in its cell on a clean face, where a film that grows is crowded and rough. Energies are electronic, with no zero-point energy unless they say so. The slab is Al84Sc28, with its lowest 56 atoms held, in a cell of 2.03 nm² by 27.5 Å, with a dipole correction. Its k-mesh is 2×2 shifted for structures and 2×2 shifted for energies, which are extrapolated from a Gaussian smearing of 0.2 eV. Each energy had a search for lower electronic states. rev-vdW-DF2's also tested for a magnet, and the other methods have spin only where it found one. Wavenumbers are with the slab held still, so by the reduced mass the stretch of a bond to one of its atoms is too low, by up to about half where that atom is much the lighter. Reactants and products are each at their lowest found, and apart, from runs that aren't among those timed here. For a metal complex that any cycle doses, a whole silane, H2, O2, O3 and N2O, that is only among the forms in which it lands from the gas. Atoms count as bonded within 1.22 times the sum of their covalent radii plus 0.1 Å, and hollows of different stacking aren't told apart.", "search": "The learned potential PET-MAD began 18 scans and 40 guesses with the bonds half made, and refined the lowest, which it also tried at 24 other places. Another learned potential climbed from 32 copies of the lowest tops. DFT tried 2 of the lowest paths, and a lower one may exist. Moves between sites and conformers are taken to be faster than the step. One calculator jumped between all these structures, which is the likely cause of any warning on its trajectory's energy.", "known_errors": ["Against 15 barriers of small molecules on Ru, Rh, Ir and NiAl, derived from measurements (three are those of functionals that match molecular beams, one of them RPBE), the mean absolute error was 0.41 eV (46% of the mean size) in rev-vdW-DF2, 0.50 (55%) in r²SCAN+rVV10, 0.35 (39%) in optB88-vdW and 0.16 (18%) in RPBE. On average rev-vdW-DF2 put the 7 from the gas 0.56 eV (77%) too low, the 5 splittings on the surface 0.29 eV (31%) too low and the 3 recombinations 0.28 eV (22%) too high. In rev-vdW-DF2, 29 differences between them of over 0.2 eV (0.87 on average) were 58% off, and 86% had the right sign. So rev-vdW-DF2 missed our pass mark (0.2 eV and 25%, with differences under 50% off and 85% right in sign). RPBE met it. Trends between faces are barely tested. No measured case had a halogen, a precursor or a large ligand, or was on Mo or a silicide.", "In all 26 whole reactions that were checked against tabulated enthalpies (of metal halides, carbonyls and RuO₄), all four methods put the way from the gaseous precursor to the film too far uphill, by a mean 1.6 to 1.9 eV a molecule (47% to 57% of the mean size). Their spread doesn't show this error, and how it's shared among the steps is unknown.", "A random 162 steps were searched again on PET-MAD alone, about three times as hard and from another seed. In rev-vdW-DF2 its top was over 0.1 eV lower (about 14% of a typical barrier) in 24, and that much higher in 11. Only 10 of the lower ones were converged saddles that lead to the products, and those were at most 0.5 eV lower.", "As a test of the program alone, VASP made r²SCAN+rVV10 single points on the same structures for 1099 steps of smaller fragments without spin. Its barriers differed from our DFT code's by a mean 0.004 eV (0.6% of their mean size), and by at most 0.03."], "outcome": "The top is a saddle that was converged on DFT's forces, with a negative curvature along its mode. DFT relaxations from its two sides gave the structures before and after it. Those could stop at 0.05 eV/Å, so either may be a shelf and no true minimum. It's the highest point of a path of several stages, not all of which DFT followed.", "top_above_the_reactants_eV": {"optB88-vdW": 1.47, "RPBE": 1.41}, "reaction_energy_eV": {"rev-vdW-DF2": 1.12, "r²SCAN+rVV10": 1.17, "optB88-vdW": 1.08, "RPBE": 0.85, "range": "0.32 eV, 30% of their mean size (0.09 eV without RPBE)", "signs": "agree"}, "rates": {"about": "By transition-state theory, at kT/h over the highest in free energy of the top and the two sides, with no tunnelling, diffusion or count of equivalent paths. Where two fragments meet, a constant is per site, and is to be multiplied by both coverages. The adsorbate's atoms vibrate harmonically on a rigid slab, with imaginary modes and those under 50 cm⁻¹ raised to that, which understates the entropy of what is loosely bound.", "°C": [200, 300, 400], "forward": {"rev-vdW-DF2_zero_point_change_to_the_top_eV": -0.02, "rev-vdW-DF2_prefactor_over_the_top_at_300_°C_per_s": "3.9e+11", "log10_rate_constant_per_s": {"rev-vdW-DF2": [-4.1, -1.4, 0.5], "r²SCAN+rVV10": [-4.0, -1.3, 0.6], "optB88-vdW": [-3.9, -1.2, 0.7], "RPBE": [-3.2, -0.7, 1.1], "range": [0.9, 0.7, 0.6], "range_without_RPBE": [0.2, 0.2, 0.2]}}, "backward": {"rev-vdW-DF2_zero_point_change_to_the_top_eV": -0.04, "rev-vdW-DF2_prefactor_over_the_top_at_300_°C_per_s": "2.8e+10", "log10_rate_constant_per_s": {"rev-vdW-DF2": [7.0, 7.5, 7.9], "r²SCAN+rVV10": [7.6, 8.0, 8.4], "optB88-vdW": [6.8, 7.4, 7.8], "RPBE": [5.0, 5.9, 6.5], "range": [2.6, 2.1, 1.9], "range_without_RPBE": [0.8, 0.6, 0.6]}}}, "in_rev-vdW-DF2": {"apart": {"Al(C2H5)3*": "Al to 2 Al and 1 Sc; C to 1 Sc; H to 1 Sc", "ScBr3*": "Sc to 3 Al; Br to 1 Sc (×3)", "Al(C2H5)3Br*": "Br to 1 Al and 1 Sc; C to 1 Sc", "ScBr2*": "Sc to 3 Al and 2 Sc; Br to 1 Sc (×2)"}, "along_the_path": {"before": {"eV_against_the_top_on_the_structures_mesh": -0.76, "parting_Sc23–Br24_Å": 2.59, "forming_Al1–Br24_Å": 2.59, "bonded": "C to 1 Sc; H to 1 Sc; Sc to 3 Al; Br to 1 Sc (×2)"}, "top": {"eV_against_the_top_on_the_structures_mesh": 0.0, "parting_Sc23–Br24_Å": 3.92, "forming_Al1–Br24_Å": 2.39, "bonded": "Sc to 3 Al; Br to 1 Sc (×2)"}, "after": {"eV_against_the_top_on_the_structures_mesh": -0.33, "parting_Sc23–Br24_Å": 5.8, "forming_Al1–Br24_Å": 2.35, "bonded": "C to 1 Sc; Sc to 3 Al; Br to 1 Sc (×2)"}}, "at_the_top": {"bonds_to_the_slab_Å": {"Sc23–Al(s)": [2.89, 2.91, 2.91], "Br25–Sc(s)": [2.7], "Br26–Sc(s)": [2.74]}, "own_bonds_Å": {"Al1–C2": 2.03, "C2–C5": 1.53, "Al1–C9": 2.08, "C9–C12": 1.53, "Al1–C16": 1.98, "C16–C19": 1.54, "C9–Sc23": 2.64, "H11–Sc23": 2.12, "C12–Sc23": 2.48, "H13–Sc23": 2.29, "Al1–Br24": 2.39, "Sc23–Br25": 2.65, "Sc23–Br26": 2.67}, "bader_charge_e": -0.71, "bader_charges_e": {"Al1": 2.27, "C2": -0.59, "C5": -0.03, "C9": -0.59, "C12": -0.12, "C16": -0.63, "C19": 0.04, "Sc23": 1.52, "Br24": -0.79, "Br25": -0.66, "Br26": -0.67}, "work_function_eV": {"clean": 4.43, "with_it": 5.08}, "d_band_centre_of_the_bonded_atoms_when_clean_eV": 1.96, "largest_move_of_a_slab_atom_Å": 0.3, "wavenumbers_cm-1": "38i 20 33 39 41 45 49 59 71 73 88 97 105 120 127 143 148 154 169 203 211 214 225 236 254 271 292 307 335 359 465 508 528 551 601 622 860 868 882 898 927 935 974 982 985 1042 1129 1159 1164 1191 1215 1305 1331 1358 1367 1393 1402 1415 1445 1456 1456 1461 1463 2609 2682 2686 2784 2788 2792 2870 2882 2908 2934 2935 2958 2978 2978 3000", "structure_Å": "Al1 0.00 0.00 4.11; C2 0.90 1.55 3.16; H3 1.41 1.12 2.26; H4 1.73 1.87 3.82; C5 0.09 2.78 2.76; H6 -0.79 2.52 2.11; H7 0.71 3.56 2.24; H8 -0.35 3.30 3.62; C9 -0.15 -1.65 2.85; H10 -1.14 -1.58 2.33; H11 0.57 -1.33 2.04; C12 0.05 -3.05 3.43; H13 0.23 -3.86 2.68; H14 -0.86 -3.39 3.94; H15 0.84 -3.07 4.22; C16 -1.76 0.35 4.96; H17 -2.39 0.89 4.23; H18 -1.62 1.04 5.81; C19 -2.49 -0.92 5.43; H20 -1.89 -1.48 6.16; H21 -2.71 -1.60 4.59; H22 -3.46 -0.70 5.91; Sc23 2.15 -2.73 2.14; Br24 1.68 -0.89 5.56; Br25 4.10 -1.02 2.64; Br26 3.15 -5.13 2.74; Al(s) 3.72 -3.10 -0.28; Al(s) 0.98 -4.05 -0.18; Al(s) 1.59 -1.20 -0.26; Sc(s) 4.29 -0.32 0.03; Sc(s) 3.20 -5.87 0.10"}}, "notes": ["Whatever has over nine atoms other than H is in a wider cell than the rest. Each energy is taken against its own cell's clean slab."], "run_times": ["a search for a fragment's poses with the learned potential PET-MAD (134 atoms): 2,433 s on 16 vCPUs (Intel Xeon).", "a search for a step's saddles with the learned potential PET-MAD (138 atoms): 3,926 s on 16 vCPUs (AMD EPYC).", "rev-vdW-DF2 search for a saddle and its ends in our DFT code, with the learned potential PET-MAD choosing the steps, 2 runs (138 atoms): 455 to 2,305 s each on 16 vCPUs (AMD EPYC).", "rev-vdW-DF2 relaxation of a slab in our DFT code (112 atoms): 53 s on 16 vCPUs (AMD EPYC).", "rev-vdW-DF2 single point on a slab in our DFT code, with a search for lower electronic states, 3 runs (112 to 138 atoms): 47 to 405 s each on 16 vCPUs (AMD EPYC).", "r²SCAN+rVV10 single point on a slab in our DFT code, with a search for lower electronic states, 2 runs (112 to 138 atoms): 153 to 494 s each on 16 vCPUs (AMD EPYC, Intel Xeon).", "optB88-vdW single point on a slab in our DFT code, with a search for lower electronic states, 2 runs (112 to 138 atoms): 37 to 46 s each on 16 vCPUs (AMD EPYC).", "RPBE single point on a slab in our DFT code, with a search for lower electronic states, 2 runs (112 to 138 atoms): 37 to 87 s each on 16 vCPUs (AMD EPYC, Intel Xeon).", "searches for saddles and their ends with a learned potential, and not DFT (138 atoms): 58 s on one shared H100.", "rev-vdW-DF2 force constants of an adsorbate by finite differences in our DFT code, 5 runs (138 atoms): 763 to 2,772 s each on 16 vCPUs (AMD EPYC, Intel Xeon)."]}